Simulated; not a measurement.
{"formula": "LiEu4(CN2)3I3", "space_group": "P6_3/mmc", "property": "electric field gradients and quadrupole couplings", "method": {"name": "r²SCAN", "program": "dft", "known_error": "In our tests on 74 crystals, none a known magnet or with a U, 83 quadrupole couplings lay typically 10% from the measured ones, but small ones can be far off, and in four salts with nearly degenerate d orbitals Fe's Mössbauer splittings were mostly 1.6 to 3 times too large."}, "notes": ["The gradients are for atoms at rest. Vzz is the tensor's principal value of largest size. A coupling is the size of eQVzz/h, for the isotope's tabulated quadrupole moment Q (Stone, IAEA, INDC(NDS)-0833, 2021). A site's number counts its element's sites in the structure's order.", "Spin–orbit coupling is left out, which can move the gradients at and beside Eu and I. In our tests it moved some heavy elements' by next to nothing, and Bi's in Bi₂Se₃ by over half.", "We haven't compared a gradient at Eu with measurement, so the known error doesn't cover it.", "The gradients are those of the magnetic state, whose order, uneven filling of the orbitals or slight distortion can give a site a gradient or an asymmetry that the structure's symmetry forbids. Where it makes a site's atoms differ, the largest is given. An NQR line leaves out the hyperfine field of that order, which would split it.", "The remaining notes are on the crystal's structure and ground state.", "r²SCAN can make the volume of a compound of divalent Eu 5% too small.", "r²SCAN puts europium's filled 4f states too high, so the real gap may be much wider than r²SCAN's.", "The ground state's band edges weren't searched for again with spin–orbit coupling, so its gap with that may be too wide. The ground state's two gaps alone don't show whether spin–orbit coupling has inverted the bands.", "With spin–orbit coupling a gap in r²SCAN is usually too narrow, unless the bands are inverted, so it needn't be nearer the real one than the gap without.", "r²SCAN can choose the wrong magnetic order, or give one to a crystal that really has none."], "values": {"sites": {"Li": {"Vzz_1e21_V_per_m2": 0.008, "asymmetry": 0.0, "isotope": "7Li", "quadrupole_coupling_size_MHz": 0.008, "highest_NQR_line_MHz": 0.004}, "Eu1": {"Vzz_1e21_V_per_m2": -16.9, "asymmetry": 0.0, "isotope": "151Eu", "quadrupole_coupling_size_MHz": 368, "highest_NQR_line_MHz": 110}, "Eu2": {"Vzz_1e21_V_per_m2": 9.39, "asymmetry": 0.5, "isotope": "151Eu", "quadrupole_coupling_size_MHz": 205, "highest_NQR_line_MHz": 58.9}, "C": {"Vzz_1e21_V_per_m2": -3.99, "asymmetry": 0.02}, "N": {"Vzz_1e21_V_per_m2": 1.5, "asymmetry": 0.28, "isotope": "14N", "quadrupole_coupling_size_MHz": 0.741, "highest_NQR_line_MHz": 0.607}, "I": {"Vzz_1e21_V_per_m2": -1.15, "asymmetry": 0.21, "Vzz_axis": "along c", "isotope": "127I", "quadrupole_coupling_size_MHz": 19.2, "highest_NQR_line_MHz": 5.7}}}, "structure": {"cell": {"a": 10.698, "c": 6.769}, "sites": [["Li", "2a", 0, 0, 0], ["Eu", "2c", "1/3", "2/3", 0.25], ["Eu", "6h", 0.7868, 0.5736, 0.25], ["C", "6g", 0.5, 0, 0], ["N", "12k", 0.4342, 0.8684, 0.5241], ["I", "6h", 0.1309, 0.2618, 0.25]], "relaxed_in": "r²SCAN", "starting_structure": "a measured one from the Crystallography Open Database"}, "ground_state": {"method": "r²SCAN", "program": "dft", "energy_above_hull_meV_per_atom": 0, "magnetic_order": "ferromagnetic"}, "notes_on_the_results": {"notes": ["By Löwdin's projections, I's p orbital along the axis of Vzz holds 1.81 electrons, and the two across it 1.80 each on average. These counts move charge from anions to cations, so they compare only between sites with like neighbours, and to about 0.03 electron. In our tests an imbalance of under 0.2 electron followed the gradient poorly."]}, "run_times": {"this_property": ["r²SCAN single point with electric field gradients (34 atoms, 96 k-points, spin-polarised): 2.2 min on 16 vCPUs (AMD EPYC).", "r²SCAN single point (34 atoms, 96 k-points, spin-polarised): 2.8 min on 16 vCPUs (AMD EPYC).", "Together these used 79 vCPU-minutes."]}}